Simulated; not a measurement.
{"material": "Ti₂Pd on β-Ga₂O₃(001)", "family": "contacts to zinc oxide and gallium oxide", "design": {"semiconductor": "beta-Ga2O3", "face": "(001)", "contact": "Ti2Pd"}, "name": "Ti₂Pd on β-Ga₂O₃(001)", "semiconductor": "beta-Ga2O3", "semiconductor_face": "(001)", "contact": "Ti2Pd", "contact_structure": "relaxed from COD 1522585", "contact_space_group": "I4/mmm", "spin": "none, so any magnetic order is left out", "terminating_element": null, "segregated_element": null, "method": "Periodic cells of alternating semiconductor and contact, each with two interfaces and its own orientation of the contact, which takes the strain. The learned potential PET-MAD chose each cell's endings and arrangement. The DFT code then relaxed all but the semiconductor's middle in r²SCAN (PAW, 480 eV). A barrier joins r²SCAN's Fermi level to the bulk's HSE06 band edges through the electrostatic potential in that middle. It and the interface energy are means of the cell's two interfaces. The interface energy is against the bulk semiconductor and the strained contact, whose strain energy is the learned potential's, at the chemical potentials given, which are in the middle of any range that is left free, and against the pure element for any added atoms. That with no reservoir has each cell at the potentials that favour it least, of those that the two crystals allow. A relaxation has settled once its forces are under 0.12 eV/Å and the next step promises under 0.03 eV, or once they are under 0.35 eV/Å and two steps have gained under 0.03 eV.", "check_against_measurements": {"summary": "This method failed its comparison with measurements on such contacts. Against published electron barriers of 28 contacts on ZnO and β-Ga₂O₃, it was 0.57 eV off (root mean square), and 0.28 eV too low on average. The difference between two contacts was 0.75 eV off, which is worse than the 0.25 eV of predicting none, as it makes barriers vary with the metal far more than measured ones do. Compounds and interface energies are unchecked. That comparison came before the search was made to favour stoichiometric faces, and a rerun of most of its cases was still worse than predicting none. The calculated gaps of ZnO and β-Ga₂O₃ are only 2.50 and 4.19 eV, against a measured 3.35 (as quoted in Allen's thesis, University of Canterbury, 2008) and 4.88 (as quoted by Mock et al., Physical Review B 96, 245205, 2017), so hole barriers are probably too low. So these values are this method's, and aren't known to be a real contact's.", "properties": {}}, "notes": ["every interface is clean and at 0 K; the search lets the outer 3 to 4 Å of each crystal mix, which for a reactive metal can take up most or all of the contact, as that may be only 11 Å thick", "the search is short and can miss the lowest arrangement, and the barriers have no image lowering or band bending", "the k-mesh is shifted to leave out the zone's centre, so states at a band's very edge aren't sampled; a negative barrier means that the Fermi level lies in the band, and its size is rough", "in choosing the cells, any more or less O than a stoichiometric face has was priced at whichever end of the semiconductor's range of chemical potentials favours it least"], "caution": "Some of these results are doubtful; see the notes after them.", "electron_barrier_eV": -0.21, "hole_barrier_eV": 4.4, "hse06_band_gap_eV": 4.19, "interface_energy_J_per_m2": -2.97, "interface_energy_with_no_reservoir_J_per_m2": -0.33, "values_are": "means over the cells", "cells_without_a_result": 0, "barrier_standard_error_eV": 0.26, "barrier_standard_error_is": "from the difference between a cell's two interfaces", "chemical_potentials_against_the_elements_eV": {"Ga": -2.61, "O": -1.74, "Ti": -0.35, "Pd": -0.7}, "cells": [{"contact_face": "(001)", "contact_strains_percent": [1.9, -5.0], "area_angstrom2": 74.5, "formula": "Ga64O107Pd16Ti47", "electron_barrier_eV": -0.08, "hole_barrier_eV": 4.27, "interface_energy_J_per_m2": -3.13, "rough_electron_barriers_at_the_semiconductors_upper_and_lower_faces_from_the_field_in_its_middle_eV": [-0.19, 0.02], "k_mesh": [4, 2, 1], "largest_force_eV_per_angstrom": 0.06, "relaxation_settled": true, "thickest_mixed_layer_angstrom": 1.2, "contact_atoms": 63, "contact_atoms_over_3.6_angstrom_from_the_semiconductors": 24, "structure_from_the_learned_potential": {"lattice_angstrom": [[-1.519, 6.128, 0.0], [-12.153, 0.0, 0.0], [4.543, 1.129, 37.398]], "species": ["Ti", "Ti", "Ti", "Ti", "Ti", "Ti", "Ti", "Ti", "O", "O", "O", "Ti", "O", "Ti", "Ti", "Ti", "Ti", "Ti", "Ti", "Ti", "O", "O", "O", "O", "O", "Ga", "O", "Ga", "Ga", "O", "O", "Ga", "Ga", "O", "Ga", "Ga", "Ga", "O", "O", "O", "O", "O", "O", "O", "O", "Ga", "Ga", "Ga", "Ga", "O", "O", "O", "O", "Ga", "Ga", "Ga", "Ga", "O", "O", "O", "O", "O", "O", "O", "O", "Ga", "Ga", "Ga", "Ga", "O", "O", "O", "O", "Ga", "Ga", "Ga", "Ga", "O", "O", "O", "O", "O", "O", "O", "O", "Ga", "Ga", "Ga", "Ga", "O", "O", "O", "O", "Ga", "Ga", "Ga", "Ga", "O", "O", "O", "O", "O", "O", "O", "O", "Ga", "Ga", "Ga", "Ga", "O", "O", "O", "O", "Ga", "Ga", "Ga", "Ga", "O", "O", "O", "O", "O", "O", "O", "O", "Ga", "Ga", "Ga", "Ga", "O", "O", "O", "O", "Ga", "Ga", "Ga", "Ga", "O", "O", "O", "O", "O", "O", "O", "O", "Ga", "Ga", "Ga", "Ga", "O", "O", "O", "O", "Ga", "Ga", "Ga", "Ga", "O", "O", "O", "O", "O", "O", "O", "O", "Ga", "Ga", "Ga", "Ga", "O", "Ga", "O", "O", "O", "Ga", "Ga", "Ga", "O", "O", "O", "O", "O", "Ti", "Ti", "Ti", "Ti", "Ti", "Ti", "Ti", "O", "O", "O", "O", "O", "Ti", "Ti", "Ti", "Ti", "Ti", "Ti", "Ti", "Ti", "Pd", "Pd", "Pd", "Pd", "Pd", "Pd", "Pd", "Pd", "Ti", "Ti", "Ti", "Ti", "Ti", "Ti", "Ti", "Ti", "Ti", "Ti", "Ti", "Ti", "Ti", "Ti", "Ti", "Ti", "Pd", "Pd", "Pd", "Pd", "Pd", "Pd", "Pd", "Pd"], "cartesian_positions_angstrom": [[-7.636, 4.722, -14.611], [-6.934, 1.738, -14.609], [-3.893, 2.543, -14.481], [-4.686, 5.586, -14.407], [-9.707, 0.862, -14.37], [-10.47, 3.869, -14.343], [-0.384, 0.152, -14.236], [-1.135, 3.182, -14.213], [-0.744, 1.668, -12.993], [-7.596, 4.864, -12.644], [-6.786, 1.676, -12.604], [-5.899, 3.612, -12.569], [-4.131, 2.416, -12.563], [-5.091, 0.52, -12.555], [-8.47, 2.929, -12.507], [-9.271, 5.974, -12.491], [-12.128, 5.126, -12.436], [-3.195, 4.594, -12.281], [-11.129, 1.785, -12.242], [-2.471, 1.372, -12.194], [-10.389, 3.906, -11.982], [-1.63, 0.029, -10.908], [-10.741, 0.239, -10.902], [-4.61, 0.202, -10.754], [-7.656, 0.022, -10.615], [-1.488, 3.523, -10.454], [-12.055, 2.356, -10.225], [-4.54, 3.386, -10.202], [-7.288, 3.435, -10.186], [-9.027, 2.359, -10.144], [-2.92, 2.217, -10.112], [-10.517, 3.428, -10.045], [-12.203, 0.421, -9.558], [-5.955, 2.285, -9.554], [-9.106, 0.521, -9.466], [-3.078, 0.394, -9.441], [-6.088, 0.421, -9.43], [-1.498, 4.683, -8.908], [-10.69, 4.743, -8.844], [-7.576, 4.681, -8.792], [-4.529, 4.675, -8.783], [-10.642, 0.669, -8.224], [-1.482, 0.624, -8.211], [-7.635, 0.619, -8.083], [-4.518, 0.579, -8.08], [-12.181, 4.833, -7.446], [-3.036, 4.809, -7.438], [-6.054, 4.837, -7.364], [-9.104, 4.868, -7.37], [-9.129, 2.934, -7.236], [-12.154, 2.909, -7.254], [-3.036, 2.896, -7.223], [-6.074, 2.959, -7.007], [-1.515, 1.938, -6.836], [-4.558, 1.946, -6.79], [-10.641, 1.955, -6.816], [-7.602, 1.979, -6.785], [-1.52, 5.191, -6.301], [-10.664, 5.181, -6.287], [-7.599, 5.227, -6.256], [-4.516, 5.221, -6.261], [-10.635, 1.489, -5.065], [-7.614, 1.475, -5.04], [-4.55, 1.468, -5.037], [-1.51, 1.499, -5.07], [-1.519, 4.751, -4.484], [-10.634, 4.751, -4.484], [-7.596, 4.751, -4.484], [-4.557, 4.751, -4.484], [-12.153, 3.757, -4.196], [-9.115, 3.757, -4.196], [-6.076, 3.757, -4.196], [-3.038, 3.757, -4.196], [-12.153, 1.848, -3.866], [-9.115, 1.848, -3.866], [-6.076, 1.848, -3.866], [-3.038, 1.848, -3.866], [-1.519, 6.085, -3.178], [-10.634, 6.085, -3.178], [-7.596, 6.085, -3.178], [-4.557, 6.085, -3.178], [-10.634, 2.013, -2.462], [-7.596, 2.013, -2.462], [-4.557, 2.013, -2.462], [-1.519, 2.013, -2.462], [-10.634, 0.123, -1.775], [-7.596, 0.123, -1.775], [-4.557, 0.123, -1.775], [-1.519, 0.123, -1.775], [-12.153, 4.341, -1.445], [-9.115, 4.341, -1.445], [-6.076, 4.341, -1.445], [-3.038, 4.341, -1.445], [-10.634, 3.348, -1.156], [-7.596, 3.348, -1.156], [-4.557, 3.348, -1.156], [-1.519, 3.348, -1.156], [-12.153, 0.476, -0.616], [-9.115, 0.476, -0.616], [-6.076, 0.476, -0.616], [-3.038, 0.476, -0.616], [-10.634, 2.88, 0.616], [-7.596, 2.88, 0.616], [-4.557, 2.88, 0.616], [-1.519, 2.88, 0.616], [-12.153, 0.008, 1.156], [-9.115, 0.008, 1.156], [-6.076, 0.008, 1.156], [-3.038, 0.008, 1.156], [-12.153, 5.143, 1.445], [-9.115, 5.143, 1.445], [-6.076, 5.143, 1.445], [-3.038, 5.143, 1.445], [-12.153, 3.233, 1.775], [-9.115, 3.233, 1.775], [-6.076, 3.233, 1.775], [-3.038, 3.233, 1.775], [-12.153, 1.343, 2.462], [-9.115, 1.343, 2.462], [-6.076, 1.343, 2.462], [-3.038, 1.343, 2.462], [-10.634, 3.399, 3.178], [-7.596, 3.399, 3.178], [-4.557, 3.399, 3.178], [-1.519, 3.399, 3.178], [-10.634, 1.509, 3.866], [-7.596, 1.509, 3.866], [-4.557, 1.509, 3.866], [-1.519, 1.509, 3.866], [-12.153, 5.727, 4.196], [-9.115, 5.727, 4.196], [-6.076, 5.727, 4.196], [-3.038, 5.727, 4.196], [-10.634, 4.734, 4.484], [-7.596, 4.734, 4.484], [-4.557, 4.734, 4.484], [-1.519, 4.734, 4.484], [-12.136, 1.877, 5.044], [-9.114, 1.87, 5.062], [-6.088, 1.864, 5.062], [-3.043, 1.886, 5.041], [-10.608, 4.294, 6.283], [-7.584, 4.294, 6.294], [-4.588, 4.284, 6.275], [-1.53, 4.277, 6.268], [-9.108, 1.388, 6.803], [-12.138, 1.38, 6.789], [-3.035, 1.424, 6.795], [-6.09, 1.417, 6.819], [-1.519, 0.429, 7.072], [-4.563, 0.486, 7.222], [-7.596, 0.437, 7.241], [-10.617, 0.413, 7.237], [-12.169, 4.605, 7.376], [-3.062, 4.678, 7.401], [-9.081, 4.637, 7.429], [-6.076, 4.709, 7.444], [-12.12, 2.734, 8.086], [-3.068, 2.774, 8.106], [-6.111, 2.73, 8.183], [-9.095, 2.672, 8.21], [-4.586, 4.859, 8.797], [-10.56, 4.723, 8.829], [-1.538, 4.799, 8.827], [-7.601, 4.797, 8.871], [-4.56, 2.974, 9.365], [-10.627, 2.811, 9.436], [-1.528, 2.945, 9.471], [-7.538, 2.943, 9.555], [-1.602, 1.101, 9.714], [-10.683, 6.1, 9.962], [-10.685, 0.974, 10.105], [-7.62, 1.003, 10.173], [-4.637, 1.117, 10.185], [-1.747, 6.078, 10.264], [-4.522, 6.1, 10.335], [-7.591, 5.927, 10.449], [-12.069, 3.285, 10.613], [-3.167, 3.22, 10.776], [-5.939, 3.34, 10.828], [-8.966, 3.069, 10.911], [-10.701, 5.527, 11.876], [-4.704, 2.254, 12.085], [-2.975, 4.554, 12.16], [-8.257, 1.402, 12.277], [-5.91, 4.767, 12.301], [-11.622, 3.697, 12.374], [-8.874, 4.3, 12.447], [-11.052, 0.189, 12.559], [-1.174, 4.352, 12.834], [-4.486, 0.447, 12.963], [-6.526, 1.753, 12.927], [-11.625, 1.943, 13.135], [-3.264, 2.679, 13.334], [-6.142, 0.186, 14.146], [-6.964, 3.165, 14.251], [-9.904, 2.407, 14.298], [-3.244, 0.924, 14.383], [-10.572, 5.599, 14.367], [-4.16, 3.917, 14.544], [-0.519, 1.393, 14.648], [-1.231, 4.789, 14.697], [-3.125, 5.852, 16.348], [-2.262, 2.777, 16.294], [-5.136, 1.969, 16.129], [-7.976, 1.31, 16.048], [-10.798, 0.598, 16.294], [-5.94, 5.201, 16.086], [-8.76, 4.388, 15.845], [-11.588, 3.527, 16.167], [-4.161, 3.923, 17.849], [-3.393, 0.892, 17.869], [-6.237, 0.094, 17.719], [-10.498, 5.47, 17.778], [-1.22, 4.729, 17.893], [-6.978, 3.224, 17.713], [-9.723, 2.499, 17.799], [-0.472, 1.675, 17.909], [-3.072, 5.869, 19.595], [-2.319, 2.807, 19.628], [-5.226, 2.005, 19.585], [-7.942, 1.28, 19.579], [-10.775, 0.548, 19.588], [-5.996, 5.106, 19.58], [-8.724, 4.367, 19.634], [-11.535, 3.597, 19.622], [-0.458, 1.699, 21.306], [-1.195, 4.771, 21.234], [-4.212, 3.954, 21.182], [-6.98, 3.181, 21.31], [-9.73, 2.429, 21.26], [-3.406, 0.845, 21.244], [-6.206, 0.066, 21.436], [-10.506, 5.561, 21.267]]}, "structure_relaxed_in_r2scan": {"lattice_angstrom": [[-1.519, 6.128, 0.0], [-12.153, 0.0, 0.0], [4.555, 1.163, 37.455]], "species": ["Ti", "Ti", "Ti", "Ti", "Ti", "Ti", "Ti", "Ti", "O", "O", "O", "Ti", "O", "Ti", "Ti", "Ti", "Ti", "Ti", "Ti", "Ti", "O", "O", "O", "O", "O", "Ga", "O", "Ga", "Ga", "O", "O", "Ga", "Ga", "O", "Ga", "Ga", "Ga", "O", "O", "O", "O", "O", "O", "O", "O", "Ga", "Ga", "Ga", "Ga", "O", "O", "O", "O", "Ga", "Ga", "Ga", "Ga", "O", "O", "O", "O", "O", "O", "O", "O", "Ga", "Ga", "Ga", "Ga", "O", "O", "O", "O", "Ga", "Ga", "Ga", "Ga", "O", "O", "O", "O", "O", "O", "O", "O", "Ga", "Ga", "Ga", "Ga", "O", "O", "O", "O", "Ga", "Ga", "Ga", "Ga", "O", "O", "O", "O", "O", "O", "O", "O", "Ga", "Ga", "Ga", "Ga", "O", "O", "O", "O", "Ga", "Ga", "Ga", "Ga", "O", "O", "O", "O", "O", "O", "O", "O", "Ga", "Ga", "Ga", "Ga", "O", "O", "O", "O", "Ga", "Ga", "Ga", "Ga", "O", "O", "O", "O", "O", "O", "O", "O", "Ga", "Ga", "Ga", "Ga", "O", "O", "O", "O", "Ga", "Ga", "Ga", "Ga", "O", "O", "O", "O", "O", "O", "O", "O", "Ga", "Ga", "Ga", "Ga", "O", "Ga", "O", "O", "O", "Ga", "Ga", "Ga", "O", "O", "O", "O", "O", "Ti", "Ti", "Ti", "Ti", "Ti", "Ti", "Ti", "O", "O", "O", "O", "O", "Ti", "Ti", "Ti", "Ti", "Ti", "Ti", "Ti", "Ti", "Pd", "Pd", "Pd", "Pd", "Pd", "Pd", "Pd", "Pd", "Ti", "Ti", "Ti", "Ti", "Ti", "Ti", "Ti", "Ti", "Ti", "Ti", "Ti", "Ti", "Ti", "Ti", "Ti", "Ti", "Pd", "Pd", "Pd", "Pd", "Pd", "Pd", "Pd", "Pd"], "cartesian_positions_angstrom": [[-7.677, 4.713, -14.619], [-6.943, 1.697, -14.604], [-3.806, 2.513, -14.45], [-4.638, 5.588, -14.374], [-9.713, 0.859, -14.34], [-10.479, 3.83, -14.287], [-0.395, 0.119, -14.217], [-1.104, 3.146, -14.116], [-0.724, 1.591, -12.936], [-7.566, 4.823, -12.61], [-6.776, 1.672, -12.572], [-5.862, 3.557, -12.706], [-4.146, 2.393, -12.518], [-5.066, 0.463, -12.677], [-8.46, 2.934, -12.53], [-9.271, 5.964, -12.57], [-12.071, 5.142, -12.422], [-3.214, 4.572, -12.28], [-11.131, 1.856, -12.216], [-2.489, 1.335, -12.198], [-10.346, 3.922, -11.923], [-1.617, 0.012, -10.866], [-10.757, 0.214, -10.843], [-4.606, 0.187, -10.748], [-7.663, 0.036, -10.613], [-1.495, 3.519, -10.436], [-12.042, 2.369, -10.207], [-4.508, 3.381, -10.217], [-7.323, 3.424, -10.184], [-9.058, 2.342, -10.082], [-2.902, 2.198, -10.103], [-10.509, 3.449, -10.022], [-12.224, 0.416, -9.569], [-5.946, 2.304, -9.578], [-9.116, 0.513, -9.485], [-3.102, 0.366, -9.491], [-6.09, 0.425, -9.519], [-1.499, 4.68, -8.851], [-10.68, 4.742, -8.795], [-7.585, 4.691, -8.763], [-4.536, 4.672, -8.751], [-10.642, 0.665, -8.175], [-1.48, 0.631, -8.188], [-7.636, 0.636, -8.07], [-4.514, 0.591, -8.072], [-12.186, 4.862, -7.438], [-3.034, 4.833, -7.443], [-6.057, 4.858, -7.386], [-9.097, 4.9, -7.382], [-9.129, 2.962, -7.163], [-12.156, 2.931, -7.189], [-3.036, 2.919, -7.156], [-6.075, 2.975, -6.976], [-1.518, 1.941, -6.841], [-4.563, 1.95, -6.807], [-10.639, 1.963, -6.814], [-7.601, 1.987, -6.794], [-1.524, 5.209, -6.268], [-10.66, 5.197, -6.262], [-7.594, 5.245, -6.233], [-4.519, 5.233, -6.24], [-10.635, 1.508, -5.041], [-7.611, 1.499, -5.023], [-4.552, 1.497, -5.022], [-1.511, 1.517, -5.048], [-1.519, 4.751, -4.484], [-10.634, 4.751, -4.484], [-7.596, 4.751, -4.484], [-4.557, 4.751, -4.484], [-12.153, 3.757, -4.196], [-9.115, 3.757, -4.196], [-6.076, 3.757, -4.196], [-3.038, 3.757, -4.196], [-12.153, 1.848, -3.866], [-9.115, 1.848, -3.866], [-6.076, 1.848, -3.866], [-3.038, 1.848, -3.866], [-1.519, 6.085, -3.178], [-10.634, 6.085, -3.178], [-7.596, 6.085, -3.178], [-4.557, 6.085, -3.178], [-10.634, 2.013, -2.462], [-7.596, 2.013, -2.462], [-4.557, 2.013, -2.462], [-1.519, 2.013, -2.462], [-10.634, 0.123, -1.775], [-7.596, 0.123, -1.775], [-4.557, 0.123, -1.775], [-1.519, 0.123, -1.775], [-12.153, 4.341, -1.445], [-9.115, 4.341, -1.445], [-6.076, 4.341, -1.445], [-3.038, 4.341, -1.445], [-10.634, 3.348, -1.156], [-7.596, 3.348, -1.156], [-4.557, 3.348, -1.156], [-1.519, 3.348, -1.156], [-12.153, 0.476, -0.616], [-9.115, 0.476, -0.616], [-6.076, 0.476, -0.616], [-3.038, 0.476, -0.616], [-10.634, 2.88, 0.616], [-7.596, 2.88, 0.616], [-4.557, 2.88, 0.616], [-1.519, 2.88, 0.616], [-12.153, 0.008, 1.156], [-9.115, 0.008, 1.156], [-6.076, 0.008, 1.156], [-3.038, 0.008, 1.156], [-12.153, 5.143, 1.445], [-9.115, 5.143, 1.445], [-6.076, 5.143, 1.445], [-3.038, 5.143, 1.445], [-12.153, 3.233, 1.775], [-9.115, 3.233, 1.775], [-6.076, 3.233, 1.775], [-3.038, 3.233, 1.775], [-12.153, 1.343, 2.462], [-9.115, 1.343, 2.462], [-6.076, 1.343, 2.462], [-3.038, 1.343, 2.462], [-10.634, 3.399, 3.178], [-7.596, 3.399, 3.178], [-4.557, 3.399, 3.178], [-1.519, 3.399, 3.178], [-10.634, 1.509, 3.866], [-7.596, 1.509, 3.866], [-4.557, 1.509, 3.866], [-1.519, 1.509, 3.866], [-12.153, 5.727, 4.196], [-9.115, 5.727, 4.196], [-6.076, 5.727, 4.196], [-3.038, 5.727, 4.196], [-10.634, 4.734, 4.484], [-7.596, 4.734, 4.484], [-4.557, 4.734, 4.484], [-1.519, 4.734, 4.484], [-12.139, 1.857, 5.026], [-9.113, 1.852, 5.037], [-6.086, 1.848, 5.039], [-3.043, 1.863, 5.02], [-10.61, 4.279, 6.26], [-7.584, 4.274, 6.265], [-4.59, 4.269, 6.248], [-1.528, 4.253, 6.244], [-9.115, 1.38, 6.802], [-12.14, 1.382, 6.801], [-3.031, 1.41, 6.8], [-6.092, 1.41, 6.82], [-1.516, 0.407, 7.021], [-4.565, 0.459, 7.15], [-7.597, 0.417, 7.183], [-10.622, 0.388, 7.163], [-12.17, 4.579, 7.394], [-3.059, 4.652, 7.405], [-9.081, 4.609, 7.428], [-6.079, 4.683, 7.446], [-12.102, 2.725, 8.081], [-3.081, 2.763, 8.076], [-6.109, 2.716, 8.167], [-9.1, 2.672, 8.165], [-4.588, 4.847, 8.758], [-10.572, 4.741, 8.794], [-1.537, 4.79, 8.789], [-7.604, 4.792, 8.825], [-4.549, 2.96, 9.373], [-10.597, 2.824, 9.49], [-1.53, 2.958, 9.537], [-7.535, 2.941, 9.571], [-1.614, 1.108, 9.684], [-10.671, 6.088, 9.976], [-10.679, 0.967, 10.063], [-7.62, 1.005, 10.188], [-4.629, 1.112, 10.164], [-1.756, 6.094, 10.241], [-4.521, 6.087, 10.329], [-7.578, 5.917, 10.446], [-12.072, 3.293, 10.612], [-3.158, 3.229, 10.734], [-5.959, 3.322, 10.806], [-9.01, 3.103, 10.834], [-10.728, 5.534, 11.84], [-4.735, 2.276, 12.068], [-3.012, 4.589, 12.179], [-8.26, 1.436, 12.297], [-5.919, 4.773, 12.34], [-11.628, 3.73, 12.426], [-8.843, 4.284, 12.527], [-11.023, 0.215, 12.546], [-1.196, 4.402, 12.796], [-4.479, 0.481, 12.942], [-6.518, 1.747, 12.947], [-11.608, 1.952, 13.12], [-3.259, 2.667, 13.278], [-6.119, 0.187, 14.148], [-6.931, 3.167, 14.274], [-9.901, 2.42, 14.302], [-3.164, 0.851, 14.289], [-10.566, 5.615, 14.351], [-4.122, 3.902, 14.507], [-0.527, 1.467, 14.612], [-1.302, 4.839, 14.652], [-3.101, 5.914, 16.349], [-2.262, 2.779, 16.334], [-5.138, 2.009, 16.18], [-7.988, 1.305, 16.08], [-10.805, 0.596, 16.321], [-5.915, 5.195, 16.094], [-8.746, 4.399, 15.844], [-11.59, 3.586, 16.169], [-4.136, 3.955, 17.88], [-3.368, 0.908, 17.9], [-6.215, 0.108, 17.718], [-10.515, 5.483, 17.834], [-1.236, 4.735, 17.92], [-6.986, 3.228, 17.758], [-9.763, 2.497, 17.88], [-0.474, 1.699, 17.972], [-3.066, 5.87, 19.665], [-2.327, 2.831, 19.68], [-5.23, 2.011, 19.561], [-7.93, 1.275, 19.57], [-10.786, 0.537, 19.638], [-5.991, 5.113, 19.588], [-8.712, 4.39, 19.656], [-11.558, 3.627, 19.679], [-0.433, 1.732, 21.414], [-1.145, 4.8, 21.425], [-4.265, 3.929, 21.208], [-6.996, 3.167, 21.322], [-9.7, 2.434, 21.244], [-3.461, 0.858, 21.281], [-6.217, 0.076, 21.567], [-10.469, 5.586, 21.307]]}}, {"contact_face": "(001)", "contact_strains_percent": [-1.2, -2.0], "area_angstrom2": 74.5, "formula": "Ga64O107Pd16Ti48", "electron_barrier_eV": -0.34, "hole_barrier_eV": 4.52, "interface_energy_J_per_m2": -2.82, "rough_electron_barriers_at_the_semiconductors_upper_and_lower_faces_from_the_field_in_its_middle_eV": [-0.85, 0.18], "k_mesh": [4, 2, 1], "largest_force_eV_per_angstrom": 0.085, "relaxation_settled": true, "thickest_mixed_layer_angstrom": 0.6, "contact_atoms": 64, "contact_atoms_over_3.6_angstrom_from_the_semiconductors": 36, "structure_from_the_learned_potential": {"lattice_angstrom": [[-6.077, 0.0, 0.0], [0.0, -12.256, 0.0], [-0.301, -0.817, 37.748]], "species": ["Ti", "Ti", "Ti", "Ti", "Ti", "Ti", "Ti", "Ti", "Ti", "Ti", "Ti", "Ti", "Ti", "Ti", "Ti", "Ti", "O", "O", "O", "O", "O", "O", "O", "O", "O", "O", "O", "O", "Ga", "Ga", "Ga", "O", "Ga", "Ga", "Ga", "Ga", "Ga", "O", "O", "O", "O", "O", "O", "O", "O", "Ga", "Ga", "Ga", "Ga", "O", "O", "O", "O", "Ga", "Ga", "Ga", "Ga", "O", "O", "O", "O", "O", "O", "O", "O", "Ga", "Ga", "Ga", "Ga", "O", "O", "O", "O", "Ga", "Ga", "Ga", "Ga", "O", "O", "O", "O", "O", "O", "O", "O", "Ga", "Ga", "Ga", "Ga", "O", "O", "O", "O", "Ga", "Ga", "Ga", "Ga", "O", "O", "O", "O", "O", "O", "O", "O", "Ga", "Ga", "Ga", "Ga", "O", "O", "O", "O", "Ga", "Ga", "Ga", "Ga", "O", "O", "O", "O", "O", "O", "O", "O", "Ga", "Ga", "Ga", "Ga", "O", "O", "O", "O", "Ga", "Ga", "Ga", "Ga", "O", "O", "O", "O", "O", "O", "O", "O", "Ga", "Ga", "Ga", "Ga", "O", "O", "O", "O", "Ga", "Ga", "Ga", "Ga", "O", "O", "O", "O", "O", "O", "O", "O", "Ga", "Ga", "Ga", "Ga", "O", "O", "Ga", "Ga", "Ga", "Ga", "O", "O", "O", "O", "O", "O", "O", "O", "Ti", "Ti", "O", "O", "O", "O", "Ti", "Ti", "Ti", "Ti", "Ti", "Ti", "Ti", "Ti", "Ti", "Ti", "Ti", "Ti", "Ti", "Ti", "Pd", "Pd", "Pd", "Pd", "Pd", "Pd", "Pd", "Pd", "Ti", "Ti", "Ti", "Ti", "Ti", "Ti", "Ti", "Ti", "Ti", "Ti", "Ti", "Ti", "Ti", "Ti", "Ti", "Ti", "Pd", "Pd", "Pd", "Pd", "Pd", "Pd", "Pd", "Pd"], "cartesian_positions_angstrom": [[-3.769, -4.5, -14.822], [-3.8, -7.462, -14.787], [-0.676, -1.219, -14.839], [-0.812, -7.408, -14.76], [-3.71, -1.19, -14.811], [-0.751, -4.498, -14.766], [-0.751, -10.519, -14.747], [-3.75, -10.504, -14.732], [-5.24, -2.859, -13.056], [-2.272, -2.878, -13.038], [-2.28, -8.961, -12.916], [-5.391, -8.895, -12.904], [-5.332, -5.946, -12.771], [-2.391, -5.975, -12.757], [-5.16, -12.023, -12.76], [-2.008, -12.069, -12.74], [-3.811, -4.394, -12.773], [-3.818, -7.438, -12.71], [-0.652, -1.377, -12.783], [-3.662, -1.31, -12.706], [-0.818, -7.434, -12.621], [-0.703, -10.47, -12.631], [-5.356, -2.798, -11.001], [-2.29, -2.884, -10.99], [-5.56, -5.756, -10.775], [-2.527, -5.841, -10.743], [-4.641, -12.213, -10.726], [-1.649, -0.131, -10.711], [-3.84, -1.87, -10.556], [-0.832, -1.907, -10.467], [-4.429, -8.922, -10.412], [-2.812, -9.899, -10.046], [-1.03, -5.95, -9.68], [-0.998, -9.372, -9.718], [-4.094, -5.887, -9.631], [-3.046, -11.702, -9.427], [-6.074, -11.648, -9.411], [-4.335, -7.651, -8.936], [-1.259, -7.69, -8.927], [-3.231, -1.37, -8.866], [-0.152, -1.318, -8.828], [-6.03, -5.54, -8.166], [-4.568, -11.551, -8.116], [-2.981, -5.544, -8.138], [-1.633, -11.628, -8.034], [-4.584, -1.296, -7.431], [-3.008, -7.405, -7.419], [-1.539, -1.276, -7.39], [-6.04, -7.386, -7.4], [-1.544, -3.208, -7.301], [-4.59, -3.228, -7.297], [-6.082, -9.329, -7.213], [-3.01, -9.298, -7.152], [-0.032, -4.177, -6.862], [-3.062, -4.167, -6.855], [-4.54, -10.251, -6.781], [-1.524, -10.292, -6.74], [-4.54, -7.08, -6.289], [-3.064, -0.978, -6.282], [-1.5, -7.069, -6.289], [0.002, -0.941, -6.278], [-4.556, -10.759, -5.048], [-3.043, -4.619, -5.082], [-1.515, -10.79, -5.02], [-0.007, -4.624, -5.087], [-4.557, -7.505, -4.484], [-3.038, -1.377, -4.484], [-1.519, -7.505, -4.484], [0.0, -1.377, -4.484], [-4.557, -2.371, -4.196], [-3.038, -8.498, -4.196], [-1.519, -2.371, -4.196], [0.0, -8.498, -4.196], [-4.557, -4.28, -3.866], [-3.038, -10.408, -3.866], [-1.519, -4.28, -3.866], [0.0, -10.408, -3.866], [-4.557, -6.171, -3.178], [-3.038, -0.043, -3.178], [-1.519, -6.171, -3.178], [0.0, -0.043, -3.178], [-4.557, -10.242, -2.462], [-3.038, -4.115, -2.462], [-1.519, -10.242, -2.462], [0.0, -4.115, -2.462], [-4.557, -12.133, -1.775], [-3.038, -6.005, -1.775], [-1.519, -12.133, -1.775], [0.0, -6.005, -1.775], [-4.557, -1.787, -1.445], [-3.038, -7.915, -1.445], [-1.519, -1.787, -1.445], [0.0, -7.915, -1.445], [-4.557, -8.908, -1.156], [-3.038, -2.78, -1.156], [-1.519, -8.908, -1.156], [0.0, -2.78, -1.156], [-4.557, -5.652, -0.616], [-3.038, -11.78, -0.616], [-1.519, -5.652, -0.616], [0.0, -11.78, -0.616], [-4.557, -9.376, 0.616], [-3.038, -3.248, 0.616], [-1.519, -9.376, 0.616], [0.0, -3.248, 0.616], [-4.557, -6.119, 1.156], [-3.038, -12.247, 1.156], [-1.519, -6.119, 1.156], [0.0, -12.247, 1.156], [-4.557, -0.985, 1.445], [-3.038, -7.113, 1.445], [-1.519, -0.985, 1.445], [0.0, -7.113, 1.445], [-4.557, -2.894, 1.775], [-3.038, -9.022, 1.775], [-1.519, -2.894, 1.775], [0.0, -9.022, 1.775], [-4.557, -4.785, 2.462], [-3.038, -10.913, 2.462], [-1.519, -4.785, 2.462], [0.0, -10.913, 2.462], [-4.557, -8.857, 3.178], [-3.038, -2.729, 3.178], [-1.519, -8.857, 3.178], [0.0, -2.729, 3.178], [-4.557, -10.747, 3.866], [-3.038, -4.619, 3.866], [-1.519, -10.747, 3.866], [0.0, -4.619, 3.866], [-4.557, -0.401, 4.196], [-3.038, -6.529, 4.196], [-1.519, -0.401, 4.196], [0.0, -6.529, 4.196], [-4.557, -7.522, 4.484], [-3.038, -1.394, 4.484], [-1.519, -7.522, 4.484], [0.0, -1.394, 4.484], [-4.561, -4.271, 5.08], [-3.04, -10.383, 5.068], [-1.523, -4.272, 5.081], [-0.002, -10.383, 5.068], [-4.528, -7.958, 6.284], [-3.05, -1.835, 6.311], [-1.49, -7.958, 6.283], [-0.012, -1.835, 6.311], [-3.056, -10.872, 6.805], [-0.018, -10.872, 6.805], [-1.536, -4.715, 6.836], [-4.574, -4.714, 6.835], [-3.058, -5.689, 7.247], [-0.019, -5.688, 7.247], [-4.575, -11.818, 7.265], [-1.537, -11.818, 7.265], [-3.001, -7.591, 7.332], [-6.039, -7.591, 7.331], [-4.568, -1.502, 7.447], [-1.53, -1.502, 7.447], [-0.028, -9.462, 8.106], [-3.067, -9.462, 8.105], [-4.572, -3.422, 8.215], [-1.533, -3.422, 8.215], [-3.03, -1.343, 8.902], [-6.068, -1.343, 8.901], [-4.677, -7.29, 8.96], [-1.638, -7.293, 8.962], [-4.683, -9.342, 9.468], [-1.646, -9.343, 9.467], [-0.015, -3.258, 9.572], [-3.054, -3.258, 9.572], [-4.455, -11.175, 10.087], [-1.417, -11.176, 10.088], [-5.96, -0.004, 10.16], [-2.922, -0.004, 10.16], [-0.015, -6.861, 10.194], [-3.053, -6.862, 10.194], [-3.138, -5.046, 10.468], [-0.1, -5.046, 10.468], [-0.241, -8.725, 10.567], [-3.278, -8.726, 10.568], [-4.556, -2.91, 10.8], [-1.518, -2.91, 10.8], [-5.809, -0.453, 11.998], [-2.771, -0.453, 11.998], [-4.636, -4.728, 11.974], [-1.598, -4.728, 11.974], [-5.159, -6.906, 12.041], [-2.121, -6.906, 12.04], [-2.378, -9.852, 12.647], [-5.416, -9.852, 12.645], [-1.217, -2.011, 12.578], [-4.256, -2.011, 12.578], [-0.743, -8.374, 12.665], [-3.781, -8.374, 12.666], [-0.991, -11.254, 12.864], [-4.029, -11.254, 12.865], [-5.389, -6.446, 14.125], [-2.351, -6.444, 14.124], [-5.876, -3.723, 14.19], [-2.839, -3.723, 14.189], [-2.602, -0.697, 14.539], [-5.64, -0.697, 14.541], [-5.45, -9.734, 14.687], [-2.412, -9.735, 14.692], [-0.904, -7.908, 15.857], [-1.066, -5.097, 16.146], [-1.121, -2.24, 16.052], [-1.028, -11.486, 16.172], [-3.939, -7.909, 15.857], [-4.097, -5.098, 16.151], [-4.155, -2.24, 16.053], [-4.062, -11.485, 16.168], [-2.532, -6.694, 17.767], [-2.575, -3.642, 17.868], [-2.566, -0.687, 17.858], [-2.548, -9.693, 17.648], [-5.57, -6.69, 17.756], [-5.614, -3.643, 17.862], [-5.603, -0.69, 17.852], [-5.585, -9.69, 17.622], [-1.013, -8.294, 19.532], [-1.034, -5.194, 19.61], [-1.04, -2.141, 19.704], [-1.021, -11.232, 19.456], [-4.083, -8.292, 19.537], [-4.079, -5.197, 19.613], [-4.085, -2.146, 19.706], [-4.086, -11.228, 19.452], [-5.628, -9.78, 21.377], [-5.607, -6.786, 21.213], [-5.585, -3.716, 21.4], [-5.577, -0.444, 21.176], [-2.56, -9.787, 21.26], [-2.561, -6.798, 21.172], [-2.545, -3.707, 21.39], [-2.547, -0.448, 21.15]]}, "structure_relaxed_in_r2scan": {"lattice_angstrom": [[-6.077, 0.0, 0.0], [0.0, -12.256, 0.0], [-0.385, -0.813, 37.778]], "species": ["Ti", "Ti", "Ti", "Ti", "Ti", "Ti", "Ti", "Ti", "Ti", "Ti", "Ti", "Ti", "Ti", "Ti", "Ti", "Ti", "O", "O", "O", "O", "O", "O", "O", "O", "O", "O", "O", "O", "Ga", "Ga", "Ga", "O", "Ga", "Ga", "Ga", "Ga", "Ga", "O", "O", "O", "O", "O", "O", "O", "O", "Ga", "Ga", "Ga", "Ga", "O", "O", "O", "O", "Ga", "Ga", "Ga", "Ga", "O", "O", "O", "O", "O", "O", "O", "O", "Ga", "Ga", "Ga", "Ga", "O", "O", "O", "O", "Ga", "Ga", "Ga", "Ga", "O", "O", "O", "O", "O", "O", "O", "O", "Ga", "Ga", "Ga", "Ga", "O", "O", "O", "O", "Ga", "Ga", "Ga", "Ga", "O", "O", "O", "O", "O", "O", "O", "O", "Ga", "Ga", "Ga", "Ga", "O", "O", "O", "O", "Ga", "Ga", "Ga", "Ga", "O", "O", "O", "O", "O", "O", "O", "O", "Ga", "Ga", "Ga", "Ga", "O", "O", "O", "O", "Ga", "Ga", "Ga", "Ga", "O", "O", "O", "O", "O", "O", "O", "O", "Ga", "Ga", "Ga", "Ga", "O", "O", "O", "O", "Ga", "Ga", "Ga", "Ga", "O", "O", "O", "O", "O", "O", "O", "O", "Ga", "Ga", "Ga", "Ga", "O", "O", "Ga", "Ga", "Ga", "Ga", "O", "O", "O", "O", "O", "O", "O", "O", "Ti", "Ti", "O", "O", "O", "O", "Ti", "Ti", "Ti", "Ti", "Ti", "Ti", "Ti", "Ti", "Ti", "Ti", "Ti", "Ti", "Ti", "Ti", "Pd", "Pd", "Pd", "Pd", "Pd", "Pd", "Pd", "Pd", "Ti", "Ti", "Ti", "Ti", "Ti", "Ti", "Ti", "Ti", "Ti", "Ti", "Ti", "Ti", "Ti", "Ti", "Ti", "Ti", "Pd", "Pd", "Pd", "Pd", "Pd", "Pd", "Pd", "Pd"], "cartesian_positions_angstrom": [[-3.733, -4.506, -14.784], [-3.755, -7.469, -14.726], [-0.632, -1.225, -14.748], [-0.714, -7.443, -14.701], [-3.675, -1.208, -14.725], [-0.694, -4.499, -14.764], [-0.665, -10.558, -14.668], [-3.709, -10.552, -14.671], [-5.217, -2.911, -13.017], [-2.209, -2.926, -13.009], [-2.221, -8.972, -12.917], [-5.313, -8.94, -12.889], [-5.266, -5.943, -12.828], [-2.298, -5.962, -12.819], [-5.111, -12.017, -12.764], [-2.017, -12.078, -12.758], [-3.75, -4.405, -12.735], [-3.739, -7.496, -12.616], [-0.617, -1.436, -12.662], [-3.623, -1.316, -12.589], [-0.754, -7.437, -12.589], [-0.658, -10.479, -12.558], [-5.28, -2.812, -10.926], [-2.238, -2.893, -10.921], [-5.41, -5.765, -10.754], [-2.384, -5.842, -10.736], [-4.617, -12.187, -10.65], [-1.642, -0.127, -10.664], [-3.764, -1.858, -10.558], [-0.764, -1.902, -10.504], [-4.338, -8.896, -10.407], [-2.733, -9.863, -10.041], [-0.868, -6.003, -9.741], [-0.863, -9.383, -9.829], [-3.925, -5.89, -9.687], [-3.046, -11.674, -9.444], [-6.097, -11.649, -9.429], [-4.233, -7.628, -8.928], [-1.157, -7.712, -8.934], [-3.23, -1.354, -8.814], [-0.161, -1.303, -8.794], [-6.083, -5.54, -8.113], [-4.575, -11.528, -8.091], [-3.02, -5.522, -8.083], [-1.668, -11.611, -7.998], [-4.622, -1.262, -7.444], [-3.025, -7.378, -7.405], [-1.584, -1.25, -7.411], [-6.059, -7.364, -7.386], [-1.564, -3.178, -7.223], [-4.617, -3.196, -7.228], [-6.066, -9.297, -7.113], [-3.01, -9.269, -7.077], [-0.055, -4.167, -6.864], [-3.087, -4.141, -6.85], [-4.532, -10.246, -6.773], [-1.516, -10.27, -6.751], [-4.558, -7.062, -6.263], [-3.096, -0.957, -6.253], [-1.518, -7.059, -6.265], [-0.03, -0.915, -6.255], [-4.554, -10.746, -5.018], [-3.047, -4.603, -5.055], [-1.515, -10.761, -5.002], [-0.01, -4.609, -5.06], [-4.557, -7.505, -4.484], [-3.038, -1.377, -4.484], [-1.519, -7.505, -4.484], [0.0, -1.377, -4.484], [-4.557, -2.371, -4.196], [-3.038, -8.498, -4.196], [-1.519, -2.371, -4.196], [0.0, -8.498, -4.196], [-4.557, -4.28, -3.866], [-3.038, -10.408, -3.866], [-1.519, -4.28, -3.866], [0.0, -10.408, -3.866], [-4.557, -6.171, -3.178], [-3.038, -0.043, -3.178], [-1.519, -6.171, -3.178], [0.0, -0.043, -3.178], [-4.557, -10.242, -2.462], [-3.038, -4.115, -2.462], [-1.519, -10.242, -2.462], [0.0, -4.115, -2.462], [-4.557, -12.133, -1.775], [-3.038, -6.005, -1.775], [-1.519, -12.133, -1.775], [0.0, -6.005, -1.775], [-4.557, -1.787, -1.445], [-3.038, -7.915, -1.445], [-1.519, -1.787, -1.445], [0.0, -7.915, -1.445], [-4.557, -8.908, -1.156], [-3.038, -2.78, -1.156], [-1.519, -8.908, -1.156], [0.0, -2.78, -1.156], [-4.557, -5.652, -0.616], [-3.038, -11.78, -0.616], [-1.519, -5.652, -0.616], [0.0, -11.78, -0.616], [-4.557, -9.376, 0.616], [-3.038, -3.248, 0.616], [-1.519, -9.376, 0.616], [0.0, -3.248, 0.616], [-4.557, -6.119, 1.156], [-3.038, -12.247, 1.156], [-1.519, -6.119, 1.156], [0.0, -12.247, 1.156], [-4.557, -0.985, 1.445], [-3.038, -7.113, 1.445], [-1.519, -0.985, 1.445], [0.0, -7.113, 1.445], [-4.557, -2.894, 1.775], [-3.038, -9.022, 1.775], [-1.519, -2.894, 1.775], [0.0, -9.022, 1.775], [-4.557, -4.785, 2.462], [-3.038, -10.913, 2.462], [-1.519, -4.785, 2.462], [0.0, -10.913, 2.462], [-4.557, -8.857, 3.178], [-3.038, -2.729, 3.178], [-1.519, -8.857, 3.178], [0.0, -2.729, 3.178], [-4.557, -10.747, 3.866], [-3.038, -4.619, 3.866], [-1.519, -10.747, 3.866], [0.0, -4.619, 3.866], [-4.557, -0.401, 4.196], [-3.038, -6.529, 4.196], [-1.519, -0.401, 4.196], [0.0, -6.529, 4.196], [-4.557, -7.522, 4.484], [-3.038, -1.394, 4.484], [-1.519, -7.522, 4.484], [0.0, -1.394, 4.484], [-4.56, -4.275, 5.045], [-3.039, -10.398, 5.04], [-1.522, -4.275, 5.045], [-0.001, -10.398, 5.04], [-4.522, -7.964, 6.269], [-3.041, -1.842, 6.286], [-1.483, -7.964, 6.269], [-0.003, -1.842, 6.286], [-3.052, -10.856, 6.809], [-0.014, -10.856, 6.809], [-1.531, -4.701, 6.83], [-4.569, -4.701, 6.83], [-3.051, -5.685, 7.174], [-0.013, -5.685, 7.174], [-4.57, -11.818, 7.228], [-1.532, -11.818, 7.228], [-2.993, -7.587, 7.345], [-6.031, -7.587, 7.345], [-4.558, -1.51, 7.448], [-1.519, -1.51, 7.448], [-0.032, -9.468, 8.108], [-3.071, -9.468, 8.108], [-4.557, -3.419, 8.199], [-1.518, -3.419, 8.198], [-3.011, -1.333, 8.866], [-6.05, -1.333, 8.866], [-4.685, -7.294, 8.928], [-1.647, -7.293, 8.928], [-4.688, -9.336, 9.488], [-1.65, -9.336, 9.488], [0.016, -3.245, 9.586], [-3.023, -3.245, 9.586], [-4.421, -11.158, 10.168], [-1.383, -11.157, 10.169], [-5.924, -0.01, 10.155], [-2.885, -0.01, 10.155], [0.065, -6.832, 10.233], [-2.974, -6.832, 10.233], [-3.105, -5.018, 10.472], [-0.066, -5.018, 10.472], [-0.237, -8.691, 10.562], [-3.275, -8.691, 10.562], [-4.525, -2.871, 10.782], [-1.486, -2.871, 10.782], [-5.78, -0.466, 12.024], [-2.743, -0.466, 12.023], [-4.608, -4.674, 11.997], [-1.57, -4.674, 11.997], [-5.152, -6.897, 12.048], [-2.114, -6.897, 12.048], [-2.408, -9.843, 12.642], [-5.446, -9.843, 12.641], [-1.248, -2.005, 12.599], [-4.286, -2.005, 12.599], [-0.75, -8.345, 12.686], [-3.788, -8.345, 12.684], [-1.03, -11.253, 12.809], [-4.069, -11.254, 12.81], [-5.398, -6.445, 14.101], [-2.361, -6.446, 14.101], [-5.898, -3.724, 14.202], [-2.859, -3.723, 14.202], [-2.653, -0.659, 14.517], [-5.692, -0.659, 14.516], [-5.476, -9.741, 14.675], [-2.438, -9.741, 14.676], [-0.932, -7.904, 15.874], [-1.09, -5.103, 16.202], [-1.177, -2.228, 16.051], [-1.06, -11.525, 16.197], [-3.972, -7.902, 15.875], [-4.13, -5.102, 16.201], [-4.215, -2.226, 16.052], [-4.099, -11.523, 16.198], [-2.564, -6.718, 17.816], [-2.61, -3.641, 17.888], [-2.594, -0.676, 17.905], [-2.576, -9.71, 17.647], [-5.601, -6.719, 17.817], [-5.647, -3.642, 17.89], [-5.635, -0.676, 17.904], [-5.614, -9.712, 17.649], [-1.057, -8.334, 19.568], [-1.069, -5.198, 19.627], [-1.073, -2.147, 19.736], [-1.064, -11.222, 19.502], [-4.092, -8.336, 19.573], [-4.106, -5.2, 19.634], [-4.11, -2.149, 19.736], [-4.1, -11.223, 19.49], [-5.642, -9.823, 21.438], [-5.638, -6.798, 21.229], [-5.62, -3.698, 21.455], [-5.616, -0.484, 21.196], [-2.584, -9.822, 21.435], [-2.584, -6.795, 21.232], [-2.578, -3.695, 21.467], [-2.578, -0.484, 21.203]]}}], "notes_on_the_results": {"notes": ["in cells 1 and 2 one or more of the contact's atoms have at least four O neighbours, as in their oxide, which the mixed layer's thickness can miss; the barrier is that of this reacted interface", "in cells 1 and 2 the two interfaces together hold much more O than the semiconductor's formula gives, as the search could add and remove atoms; a real contact with less O to draw on could have another barrier", "at electron barriers under 0.31 eV the Fermi level is inside r²SCAN's own conduction band, whose electrons may hold the barrier up", "a negative interface energy may mean that the two crystals gain by reacting, or may come from where a free chemical potential was put in its range. The barrier is that of the arrangements found, and another search could give a different one", "the search could add or remove atoms at the chemical potentials given, as if from a reservoir, and the interface energy includes what that gained; had the two crystals been their only source, with pure elements left over, the same cells would give −0.33 J/m², or less if those elements reacted in turn", "the valence edge is the highest level on the k-mesh, without spin–orbit coupling, so the gap and the hole barrier may be a little over this method's converged values"]}, "run_times": ["structure search with the learned potential PET-MAD, 2 runs (234 to 235 atoms): 864 to 1,427 s each on 16 vCPUs (AMD EPYC).", "r²SCAN relaxation, 2 runs (234 to 235 atoms): 817 to 1,566 s each on 16 vCPUs (Intel Xeon).", "r²SCAN single point (234 atoms): 986 s on 16 vCPUs (Intel Xeon).", "r²SCAN single point (235 atoms): 305 s on 16 vCPUs (Intel Xeon)."]}